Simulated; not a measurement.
{"formula": "BaY2F8", "space_group": "I-42m", "property": "spin–orbit splittings at the band edges", "method": {"name": "r²SCAN with spin–orbit coupling", "program": "dft", "known_error": "In our tests on 11 semiconductors with no atom heavier than tellurium, r²SCAN's split-off energies were typically 5% under the measured ones (in Carrier and Wei, arXiv:cond-mat/0403409), while its gaps are usually too narrow, and its spin splittings have had only one test against measurement (Sakano et al., arXiv:1205.3005)."}, "notes": ["The bands, and so the gap, were made self-consistent with spin–orbit coupling, with no atom moved.", "Coordinates of k are in the reciprocal axes of the conventional cell.", "The remaining notes are on the crystal's structure and ground state.", "The gap of a halide in r²SCAN is typically 25 to 35% too narrow, by our tests."], "values": {"r²SCAN_gap_without_the_coupling_eV": 7.82, "r²SCAN_gap_with_the_coupling_eV": 7.82, "valence_top_at": "near k = (0.46, 0, 0.04)", "conduction_bottom_at": "Γ", "valence_spin_splitting_meV": 5, "conduction_spin_splitting_meV": 0, "conduction_spin_splitting_coefficient_α_eV_Å": "under 0.05"}, "structure": {"cell": {"a": 5.368, "c": 13.447}, "sites": [["Ba", "2a", 0, 0, 0], ["Y", "4e", 0, 0, 0.311], ["F", "8i", 0.2062, 0.2062, 0.4144], ["F", "8i", 0.2059, 0.2059, 0.1911]], "relaxed_in": "r²SCAN", "starting_structure": "a calculated one from the Alexandria database"}, "ground_state": {"method": "r²SCAN", "program": "dft", "energy_above_hull_meV_per_atom": 138, "magnetic_order": "none"}, "notes_on_the_results": {"notes": ["Without the coupling, neither edge is a threefold level that lies clear of the other bands, so no split-off energy is given.", "Spins at the valence edge: the band's two branches lie 4.7 meV apart. The edge is a valley away from the k-points at which time reversal makes them meet, so it has no linear coefficient.", "Spins at the conduction edge: the band's two branches lie within 1 meV of each other. Near Γ they have no splitting that is linear in k, or one with a coefficient under 0.05 eV Å.", "The remaining notes are on the crystal's structure and ground state.", "The crystal lies 138 meV per atom above another structure of this formula, one from the Materials Project in space group C2/m."]}, "run_times": {"this_property": ["r²SCAN+SOC single point with band energies (11 atoms, 75 k-points, with a search for the band edges over many further k-points): 39 s on 16 vCPUs (Intel Xeon)."]}}